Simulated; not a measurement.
{"formula": "Eu9MgB20O41S2", "space_group": "P6_3/m", "property": "a calculation that gave no result", "of": "relaxed structure and ground state", "method": {"name": "LAK", "program": "VASP 6.6.1", "in_general": "The crystal is relaxed with density functional theory in VASP, a plane-wave PAW code, using LAK, a meta-GGA functional, with spin. DFT starts from a learned potential's guess (PET-MAD or PET-OMat) where that lies near the starting structure, and from the starting structure too where the guess goes far. A few collinear magnetic orders are tried wherever a moment survives, and the relaxation keeps the starting symmetry unless such an order lowers it. All this is at 0 K, for perfectly ordered crystals, without zero-point energy, spin–orbit coupling, a Hubbard U or long-range dispersion forces. VASP gives the energies, forces and stresses, and our own optimiser moves the atoms and the cell, with the stress corrected for the finite cutoff."}, "notes": ["Its times may leave out other runs that it had begun."], "structure": {"relaxed_in": null, "starting_structure": "a measured one from the Crystallography Open Database", "before_relaxation": {"space_group": "P6_3/m", "cell": {"a": 8.271, "c": 24.919}, "sites": [["Eu", "6h", 0.0898, 0.3155, 0.25], ["Eu", "12i", 0.1081, 0.7729, 0.6038], ["Mg", "2b", 0, 0, 0], ["B", "4f", "1/3", "2/3", 0.5313], ["B", "12i", 0.1357, 0.5019, 0.6999], ["B", "12i", 0.1386, 0.7328, 0.0377], ["B", "12i", 0.1447, 0.628, 0.1318], ["O", "4f", "1/3", "2/3", 0.5886], ["O", "6h", 0.4254, 0.3911, 0.25], ["O", "12i", 0.0259, 0.3968, 0.6538], ["O", "12i", 0.0858, 0.8592, 0.0527], ["O", "12i", 0.1127, 0.5926, 0.0728], ["O", "12i", 0.1796, 0.6971, 0.6939], ["O", "12i", 0.1845, 0.4806, 0.1484], ["O", "12i", 0.2042, 0.734, 0.5132], ["S", "4e", 0, 0, 0.1711]]}}, "notes_on_the_results": {"notes": ["It was stopped before it finished."]}, "run_times": {"this_calculation": ["The learned potential PET-OMat, first guess at the structure, which DFT may not use (146 atoms): 31 s on 4 vCPUs (AMD EPYC).", "VASP, LAK single point, unfinished, 2 runs (146 atoms, 9 k-points, spin-polarised, light settings): 6.0 h each on 16 vCPUs.", "Together these used 192 vCPU-hours."]}}